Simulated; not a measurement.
{"series": "Ga on Be's site in BeO, at each charge, as a scatterer of heat", "what_changes": "the charge", "about": "These values are gathered from the members' own records, and the series may have further members that aren't given here. A pair of members is compared in the methods that have both. The methods disagree on it if two put it in opposite orders, each by more than any stated margin, and it's otherwise too close to tell if one is within that margin. Signs are counted likewise. A percentage is null where the mean size is within the margin. Agreement between methods doesn't show that they're right.", "quantities": [{"quantity": "the thermal resistivity that 1e20 defects per cm³ add at 300 K, in m K/kW", "methods_and_checks": ["Each value is from VASP's force constants in that method, our T-matrix for one defect, and phono3py's Boltzmann equation, with our own sum over the three lowest branches. HSE06 and PBEsol take part of their force constants from r²SCAN, so the three aren't independent. Scattering by free carriers is left out, and for dopants that give them the measured added resistivity is typically four times r²SCAN's. For other impurities r²SCAN's is typically off by a factor of 1.6, either way. Both missed our pass mark of 1.5. Defects nearly always lower the conductivity, so the tally of signs says little here."], "members": [{"member": "a charge of +1", "r²SCAN": 3.12, "HSE06": 2.96, "PBEsol": 2.93}, {"member": "a charge of −1", "r²SCAN": 6.86, "HSE06": 6.47, "PBEsol": 6.27}], "agreement": {"all methods": {"on_each_member's_sign": {"agree": 2, "disagree": 0}, "on_each_pair's_order": {"agree": 1, "disagree": 0}}, "HSE06 against r²SCAN": {"on_each_member's_sign": {"agree": 2, "disagree": 0}, "on_each_pair's_order": {"agree": 1, "disagree": 0}, "mean_difference": -0.275, "mean_absolute_difference_as_percent_of_the_mean_size": 5.5, "mean_absolute_difference_in_changes_between_members_as_percent_of_their_mean_size": 6.1}, "PBEsol against r²SCAN": {"on_each_member's_sign": {"agree": 2, "disagree": 0}, "on_each_pair's_order": {"agree": 1, "disagree": 0}, "mean_difference": -0.39, "mean_absolute_difference_as_percent_of_the_mean_size": 7.8, "mean_absolute_difference_in_changes_between_members_as_percent_of_their_mean_size": 10.7}}}, {"quantity": "the fall in the conductivity, as a mean over directions, at 300 K with 1e20 defects per cm³, in per cent", "methods_and_checks": ["Each value is from VASP's force constants in that method, our T-matrix for one defect, and phono3py's Boltzmann equation, with our own sum over the three lowest branches. HSE06 and PBEsol take part of their force constants from r²SCAN, so the three aren't independent. Scattering by free carriers is left out, and for dopants that give them the measured added resistivity is typically four times r²SCAN's. For other impurities r²SCAN's is typically off by a factor of 1.6, either way. Both missed our pass mark of 1.5. Defects nearly always lower the conductivity, so the tally of signs says little here."], "members": [{"member": "a charge of +1", "r²SCAN": 52.1, "HSE06": 52.7, "PBEsol": 51.8}, {"member": "a charge of −1", "r²SCAN": 70.5, "HSE06": 70.9, "PBEsol": 69.7}], "agreement": {"margin": 1.0, "all methods": {"on_each_member's_sign": {"agree": 2, "disagree": 0}, "on_each_pair's_order": {"agree": 1, "disagree": 0}}, "HSE06 against r²SCAN": {"on_each_member's_sign": {"agree": 2, "disagree": 0}, "on_each_pair's_order": {"agree": 1, "disagree": 0}, "mean_difference": 0.5, "mean_absolute_difference_as_percent_of_the_mean_size": 0.8, "mean_absolute_difference_in_changes_between_members_as_percent_of_their_mean_size": 1.1}, "PBEsol against r²SCAN": {"on_each_member's_sign": {"agree": 2, "disagree": 0}, "on_each_pair's_order": {"agree": 1, "disagree": 0}, "mean_difference": -0.55, "mean_absolute_difference_as_percent_of_the_mean_size": 0.9, "mean_absolute_difference_in_changes_between_members_as_percent_of_their_mean_size": 2.7}}}, {"quantity": "the guest's mean stiffness against being moved alone, as a change in per cent from that of the atom that it replaces", "methods_and_checks": ["Each value is from VASP's force constants in that method, our T-matrix for one defect, and phono3py's Boltzmann equation, with our own sum over the three lowest branches. HSE06 and PBEsol take part of their force constants from r²SCAN, so the three aren't independent. Scattering by free carriers is left out, and for dopants that give them the measured added resistivity is typically four times r²SCAN's. For other impurities r²SCAN's is typically off by a factor of 1.6, either way. Both missed our pass mark of 1.5."], "members": [{"member": "a charge of +1", "r²SCAN": 82.0, "HSE06": 72.0, "PBEsol": 67.0}, {"member": "a charge of −1", "r²SCAN": -21.0, "HSE06": -25.0, "PBEsol": -28.0}], "agreement": {"margin": 2.0, "all methods": {"on_each_member's_sign": {"agree": 2, "disagree": 0}, "on_each_pair's_order": {"agree": 1, "disagree": 0}}, "HSE06 against r²SCAN": {"on_each_member's_sign": {"agree": 2, "disagree": 0}, "on_each_pair's_order": {"agree": 1, "disagree": 0}, "mean_difference": -7.0, "mean_absolute_difference_as_percent_of_the_mean_size": 13.6, "mean_absolute_difference_in_changes_between_members_as_percent_of_their_mean_size": 5.8}, "PBEsol against r²SCAN": {"on_each_member's_sign": {"agree": 2, "disagree": 0}, "on_each_pair's_order": {"agree": 1, "disagree": 0}, "mean_difference": -11.0, "mean_absolute_difference_as_percent_of_the_mean_size": 21.4, "mean_absolute_difference_in_changes_between_members_as_percent_of_their_mean_size": 7.8}}}]}